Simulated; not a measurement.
{"formula": "Li2CoF4", "space_group": "C2/m", "property": "orbital make-up of the electronic states", "method": {"name": "r²SCAN+U (U = 2.3 eV on Co), with Löwdin's projections of the states", "program": "our DFT code", "known_error": "In our tests on eleven compounds of Cr to Ni, VASP's U, which acts on other orbitals than our DFT code's, gave the d states 1 to 9 points more of the valence edge, in one made the lowest empty state another band's, and moved the d states' centre up by up to 0.4 eV and the anion's p down by up to 0.6 in the five where those were compared, while another choice of orbitals often changes a share by 10 to 60% of itself."}, "notes": ["Our DFT code projects the states on free atoms' orbitals, made orthogonal by Löwdin's method, and our own script averages over energy, so counts and shares are approximate.", "A shell's centre is the mean energy of the middle 80% of its filled states, over all its element's atoms, and its marks are the means around their 10% and 90% points. Its count includes its share of the bonds, so a formally empty shell has one too.", "What a shell has below the lowest energy that is counted, as in the 2s bands of N, O and F, is left out, so its count can be short.", "Energies are from the valence-band top, and states are counted down to −12 eV. A shell may have gaps between its marks, so its centre is a mean and needn't be a level. Weight in a distant band can pull a mark far out, and the centre too.", "The U lowers the filled states of the shell that it acts on and raises the empty ones, so these figures depend on its size.", "The shares of the highest filled and the lowest empty state are means over any states that are degenerate with them. Those within 0.3 eV can differ, since a flatter band nearby can outweigh that state.", "The rest of the states lies in shells that aren't named, such as most elements' outer s, or in no orbital, as between the atoms. Most metals' empty p shells aren't projected on, so their neighbours' counts and shares take in part of that weight.", "The remaining notes are on the crystal's structure and ground state.", "In our tests on five chlorides and bromides, the gap in r²SCAN with a U was up to 1.5 eV too narrow. We have tested no fluoride, whose gap may be several eV too narrow.", "r²SCAN+U can choose the wrong magnetic order, or give one to a crystal that really has none.", "With a U, an order of the d orbitals can distort a crystal far more than it really does."], "caution": "The crystal's structure or ground state is in some doubt; see the notes after the results.", "values": {"filled_shells": {"Co 3d": {"electrons_per_atom": 7.2, "centre_eV": -2.23, "lower_mark_eV": -5.5, "upper_mark_eV": -0.2}, "F 2p": {"electrons_per_atom": 5.8, "centre_eV": -3.95, "lower_mark_eV": -5.5, "upper_mark_eV": -2.4}}, "shares_within_0.3_eV_of_the_valence_band_top_percent": {"Co 3d": 88, "F 2p": 12}, "shares_within_0.3_eV_of_the_conduction_band_bottom_percent": {"Co 3d": 96, "F 2p": 3, "the rest": 1}, "shares_of_the_highest_filled_state_percent": {"Co 3d": 90, "F 2p": 10}, "shares_of_the_lowest_empty_state_percent": {"Co 3d": 97, "F 2p": 2, "the rest": 1}}, "structure": {"cell": {"a": 10.061, "b": 6.055, "c": 5.807, "beta": 124.92}, "sites": [["Li", "2a", 0, 0, 0], ["Li", "2c", 0, 0, 0.5], ["Li", "4i", 0.3843, 0, 0.6336], ["Co", "4e", 0.25, 0.25, 0], ["F", "4i", 0.2451, 0, 0.7566], ["F", "4i", 0.2471, 0, 0.2351], ["F", "8j", 0.0078, 0.2335, 0.7581]], "relaxed_in": "r²SCAN+U (U = 2.3 eV on Co)", "starting_structure": "a guess, made by putting other elements into another crystal's structure, and relaxing or resizing it with learned potentials"}, "ground_state": {"method": "r²SCAN+U", "program": "our DFT code", "energy_above_hull_meV_per_atom": 20, "magnetic_order": "antiferromagnetic", "kind_of_order_is_decided_in_this_method": false}, "notes_on_the_results": {"notes": ["The remaining notes are on the crystal's structure and ground state.", "The crystal's structure is within 0.1 Å of space group Imma.", "The crystal's relaxation began in space group Imma with 14 atoms in the primitive cell, and didn't keep that symmetry.", "The magnetic order is undecided, since the lowest states are too close to rank with confidence.", "The gap depends on the order: in r²SCAN+U and on the same k-points, another state, with a net moment of 3.0 μB per formula unit, has a gap that is 0.07 eV narrower.", "The electrons with a U may settle in several states, and this is the lowest that a search found in this cell."]}, "run_times": {"this_property": ["Our DFT code, r²SCAN+U single point with density of states (28 atoms, 60 k-points, 630-point k-mesh for the density of states, spin-polarised): 2.1 min on 16 vCPUs (Intel Xeon)."]}}